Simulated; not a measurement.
{"formula": "LaMo6Se8", "space_group": "R-3", "property": "magnetic moments under pressure", "method": {"name": "r²SCAN, from cells of slightly less and more volume with the shape and atoms relaxed, at 0 K", "program": "dft", "known_error": "In our tests of r²SCAN on three strongly magnetic metals, the net moment's fall with pressure was within 12% of the measured one in two of them, but three times too small in YFe₂, and in 29 crystals whose d ln m/d ln V was 1 or more, another meta-GGA found no magnetic order in half, and typically differed by a factor of two in the rest."}, "caution": "The crystal's structure or ground state is in some doubt; see the notes after the results.", "values": {"log_moment_slope_with_log_volume": null, "hydrostatic_bulk_modulus_GPa": 69.0}, "structure": {"cell": {"a": 9.575, "c": 12.071}, "sites": [["La", "3a", 0, 0, 0], ["Mo", "18f", 0.0149, 0.1671, 0.4086], ["Se", "6c", 0, 0, 0.2431], ["Se", "18f", 0.0001, 0.6285, 0.7491]], "relaxed_in": "r²SCAN", "starting_structure": "a calculated one from the Materials Project"}, "ground_state": {"method": "r²SCAN", "program": "dft", "energy_above_hull_meV_per_atom": 0, "magnetic_order": "ferromagnetic", "kind_of_order_is_decided_in_this_method": false}, "notes_on_the_results": {"notes": ["With 2% less and more volume (steps of 0.02 in ln V), and the shape and atoms relaxed, in the same magnetic order, the pressure changes by +1.43 and −1.33 GPa, which is a bulk modulus of 69.0 GPa. Each 1% of volume changes a by 0.42% and c by 0.16%.", "The moments are too weak for a slope, at 0.047 μB per atom. From the squeezed cell to the stretched one, the integral of the spin density's size is 0.000, 0.047 and 0.057 μB per atom.", "The remaining notes are on the crystal's structure and ground state.", "The magnetic order is undecided, since no order with opposed spins was tried. DFT often gives a metal weak moments that the real one lacks, so this one's may not be real.", "The ground state's Fermi level lies about 0.2 eV below a gap of about 0.9 eV, with 1 hole between them for every 15 atoms."]}, "run_times": {"this_property": ["r²SCAN relaxation in a fixed cell, 6 runs (15 atoms, 320 k-points, spin-polarised): from 53 s to 1.8 min (both of those: 3 steps) on 16 vCPUs (AMD EPYC), summing to 8.4 min."]}}